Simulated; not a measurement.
{"formula": "Nd3NbO7", "space_group": "Cmcm", "property": "orbital make-up of the electronic states", "method": {"name": "r²SCAN, with Löwdin's projections of the states", "program": "our DFT code", "known_error": "In our tests on 61 crystals, our DFT code and VASP agreed within 0.05 eV on a centre and 1 point on a share nine times in ten, but another choice of orbitals often changes a share by 10 to 60% of itself, and typically moves a centre by 0.1 eV, or by 0.3 for an early metal's d and 0.7 for a metal's p."}, "notes": ["Our DFT code projects the states on free atoms' orbitals, made orthogonal by Löwdin's method, and our own script averages over energy, so counts and shares are approximate.", "A shell's centre is the mean energy of the middle 80% of its filled states, over all its element's atoms, and its marks are the means around their 10% and 90% points. Its count includes its share of the bonds, so a formally empty shell has one too.", "What a shell has below the lowest energy that is counted, as in the 2s bands of N, O and F, is left out, so its count can be short.", "Energies are from the valence-band top, and states are counted down to −12 eV. A shell may have gaps between its marks, so its centre is a mean and needn't be a level. Weight in a distant band can pull a mark far out, and the centre too.", "The shares of the highest filled and the lowest empty state are means over any states that are degenerate with them. Those within 0.3 eV can differ, since a flatter band nearby can outweigh that state.", "The rest of the states lies in shells that aren't named, such as most elements' outer s, or in no orbital, as between the atoms. Most metals' empty p shells aren't projected on, so their neighbours' counts and shares take in part of that weight.", "The d shell of Nd is wide enough to take in part of the neighbours' states, so its weight in the filled states can be too high.", "The remaining notes are on the crystal's structure and ground state.", "A real form can lie above another if it is made at high pressure or temperature. DFT can also misrank two forms, as r²SCAN puts rutile above anatase, and hcp Co above bcc.", "Nd is calculated as trivalent, with its 4f electrons held in the core, so their moment and levels are left out. Its PAW file is pslibrary's, regenerated with an added f projector that was set by agreement with VASP.", "The gap in r²SCAN is usually too narrow, but the 4f levels that are left out, above all Pr's and Tb's, can really lie inside a wide gap, and make the real one narrower still."], "caution": "The crystal's structure or ground state is in some doubt; see the notes after the results.", "values": {"filled_shells": {"Nd 5d": {"electrons_per_atom": 1.2, "centre_eV": -2.32, "lower_mark_eV": -3.8, "upper_mark_eV": -1.0}, "Nb 4d": {"electrons_per_atom": 2.5, "centre_eV": -3.74, "lower_mark_eV": -4.8, "upper_mark_eV": -2.1}, "O 2p": {"electrons_per_atom": 4.9, "centre_eV": -1.89, "lower_mark_eV": -3.8, "upper_mark_eV": -0.6}}, "shares_within_0.3_eV_of_the_valence_band_top_percent": {"O 2p": 94, "Nd 5d": 2, "the rest": 4}, "shares_within_0.3_eV_of_the_conduction_band_bottom_percent": {"Nb 4d": 71, "O 2p": 21, "Nd 5d": 6, "the rest": 2}, "shares_of_the_highest_filled_state_percent": {"O 2p": 96, "Nd 5d": 1, "the rest": 3}, "shares_of_the_lowest_empty_state_percent": {"Nb 4d": 73, "O 2p": 21, "Nd 5d": 6, "the rest": 1}}, "structure": {"cell": {"a": 10.975, "b": 7.483, "c": 7.674}, "sites": [["Nd", "4a", 0, 0, 0], ["Nd", "8g", 0.2251, 0.2988, 0.25], ["Nb", "4b", 0, 0.5, 0], ["O", "4c", 0, 0.4283, 0.25], ["O", "8g", 0.1309, 0.0242, 0.25], ["O", "16h", 0.1261, 0.3132, 0.536]], "relaxed_in": "r²SCAN", "starting_structure": "a calculated one from the Materials Project"}, "ground_state": {"method": "r²SCAN", "program": "our DFT code", "energy_above_hull_meV_per_atom": 10, "magnetic_order_without_4f_moments": "none"}, "notes_on_the_results": {"notes": ["The remaining notes are on the crystal's structure and ground state.", "The crystal lies 10 meV per atom above another structure of this formula, one from the Materials Project in space group Pnma."]}, "run_times": {"this_property": ["Our DFT code, r²SCAN single point with density of states (22 atoms, 4×4×4 k-mesh, 648-point k-mesh for the density of states): 36 s on 16 vCPUs (AMD EPYC)."]}}